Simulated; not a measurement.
{"formula": "NiCo2Mn3(PO4)6", "space_group": "P1", "property": "effective masses", "method": {"name": "r²SCAN+U without spin–orbit coupling or phonons, as the bare bands' conductivity masses, averaged over each edge's carriers at 300 K", "program": "The DFT code and BoltzTraP2 26.3.1"}, "notes": ["A carrier's mass is the harmonic mean over directions.", "The distance to the next band is the least at one k-point, among the states within 0.1 eV of the edge.", "A density-of-states mass is that of one band with both spins which would hold as many carriers.", "The moments are held in their order, which a real crystal may have lost at 300 K. Another order, even of nearly the same energy, can halve or double a heavy mass.", "These masses can depend strongly on the U, and with the same U two codes differed by a quarter in one of our tests. Real carriers in such a crystal may hop as small polarons, which are left out.", "Coordinates of k are in the reciprocal axes of the conventional cell.", "The remaining notes are on the crystal's structure and ground state.", "In our tests on oxides, the gap in r²SCAN with a U missed measured ones by 0.5 eV on average, and was about as often too wide as too narrow.", "r²SCAN+U can choose the wrong magnetic order, or give one to a crystal that really has none.", "With a U, an order of the d orbitals can distort a crystal far more than it really does."], "caution": "Some of these results are doubtful; see the notes after them.", "structure": {"cell": {"a": 8.328, "b": 8.332, "c": 8.332, "alpha": 60.5, "beta": 60.6, "gamma": 60.58}, "sites": [["Ni", "1a", 0, 0, 0], ["Co", "1a", 0.1379, 0.1398, 0.1355], ["Co", "1a", 0.6371, 0.6392, 0.6367], ["Mn", "1a", 0.2806, 0.2815, 0.2794], ["Mn", "1a", 0.4971, 0.4972, 0.4962], ["Mn", "1a", 0.7818, 0.7815, 0.7805], ["P", "1a", 0.1012, 0.6757, 0.3934], ["P", "1a", 0.1819, 0.5994, 0.8909], ["P", "1a", 0.3941, 0.1016, 0.6756], ["P", "1a", 0.598, 0.8924, 0.18], ["P", "1a", 0.6764, 0.3942, 0.101], ["P", "1a", 0.8922, 0.1817, 0.5971], ["O", "1a", 0.0143, 0.634, 0.835], ["O", "1a", 0.0626, 0.1892, 0.3971], ["O", "1a", 0.1019, 0.8696, 0.2319], ["O", "1a", 0.1309, 0.5149, 0.3318], ["O", "1a", 0.1654, 0.7581, 0.9371], ["O", "1a", 0.1889, 0.3999, 0.0617], ["O", "1a", 0.2326, 0.1011, 0.8699], ["O", "1a", 0.2504, 0.6146, 0.4846], ["O", "1a", 0.3325, 0.133, 0.5139], ["O", "1a", 0.3878, 0.5585, 0.73], ["O", "1a", 0.3989, 0.064, 0.186], ["O", "1a", 0.4845, 0.2503, 0.6175], ["O", "1a", 0.5148, 0.3334, 0.131], ["O", "1a", 0.5555, 0.7321, 0.3859], ["O", "1a", 0.5571, 0.8958, 0.6955], ["O", "1a", 0.6174, 0.4839, 0.2504], ["O", "1a", 0.6331, 0.8369, 0.0121], ["O", "1a", 0.6974, 0.5573, 0.8957], ["O", "1a", 0.7317, 0.3882, 0.5562], ["O", "1a", 0.7569, 0.9381, 0.1641], ["O", "1a", 0.8362, 0.0142, 0.6314], ["O", "1a", 0.87, 0.2316, 0.1022], ["O", "1a", 0.8959, 0.6953, 0.557], ["O", "1a", 0.9392, 0.1638, 0.756]], "relaxed_in": "r²SCAN+U (U = 2.4 eV on Ni, 2.3 eV on Co and 1.7 eV on Mn)", "starting_structure": "a calculated one from the Alexandria database"}, "values": {"electron_mass_mₑ": 1.1, "electron_masses_by_direction_mₑ": {"at 16° from [1−10]": 1.1, "at 16° from the normal to the ab plane": 1.1, "at 3° from [110]": 1.2}, "electron_density_of_states_mass_mₑ": 2.9, "effective_density_of_conduction_states_at_300_K_per_cm3": 1.2e+20, "conduction_bottom_at": "zone-boundary point k = (0, 0.5, 0.5)", "distance_to_the_next_conduction_band_of_its_spin_eV": 0.0, "distance_to_the_conduction_bottom_of_the_other_spin_eV": 0.99, "hole_mass_mₑ": 20, "hole_masses_by_direction_mₑ": {"at 7° from [11−1]": 14, "at 20° from [1−10]": 22, "at 19° from c": 33}, "hole_density_of_states_mass_mₑ": 11, "effective_density_of_valence_states_at_300_K_per_cm3": 9.4e+20, "valence_top_at": "zone-boundary point k = (0.5, 0.5, 0.5)", "distance_to_the_next_valence_band_of_its_spin_eV": 0.0, "distance_to_the_valence_top_of_the_other_spin_eV": 0.02}, "ground_state": {"method": "r²SCAN+U", "program": "dft", "energy_above_hull_meV_per_atom": 38, "magnetic_order": "ferrimagnetic", "kind_of_order_is_decided_in_this_method": false}, "notes_on_the_results": {"notes": ["HSE06 puts the conduction bottom at zone-boundary point k = (0.5, 0, 0.5), so the electrons' masses may differ from these.", "HSE06 puts the valence top at zone-boundary point k = (0.5, 0, 0.5), so the holes' masses may differ from these.", "The gap of these bands, 0.85 eV, is well under HSE06's, 1.69, but HSE06 can overstate the gaps of such compounds, so either may be the nearer.", "The remaining notes are on the crystal's structure and ground state.", "The crystal's structure is within 0.1 Å of space group R3.", "The crystal's relaxation began in space group R3 with 36 atoms in the primitive cell, and didn't keep that symmetry.", "The magnetic order is undecided, since the lowest states are too close to rank with confidence.", "The gap depends on the order: in r²SCAN+U and on the same k-points, another state, with opposed spins and no net moment, has a gap that is 0.31 eV wider."], "on_the_method": {"known_error": "We have no test on magnets or on bands as narrow as its holes', whose masses depend strongly on the functional and the U, and whose real carriers often hop as small polarons."}}, "run_times": {"this_property": ["r²SCAN+U single point with band energies, 8 runs (36 atoms, 120 k-points, spin-polarised): from 91 s (bands at 14 k-points) to 5.5 min (bands at 307 k-points) on 16 vCPUs, summing to 28 min.", "BoltzTraP2, band interpolation and Boltzmann transport (36 atoms, 11 bands, 609 irreducible k-points): 28 s on 4 vCPUs (Intel Xeon).", "Together these used 7.6 vCPU-hours."]}}